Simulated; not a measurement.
{"formula": "Ba2LaAlSe5", "space_group": "Cmc2_1", "property": "relaxed structure and formation energy", "method": {"name": "r²SCAN+rVV10", "program": "dft"}, "notes": ["A learned potential took the relaxation's first steps, and DFT finished it. No distortion of lower symmetry was looked for, except any that an order of spins or orbitals brings, so the crystal may be unstable against one.", "The hull is built from a list of measured and predicted phases of these elements, in the same method. Most of those were relaxed by a learned potential and then loosely by DFT, which in a few left the potential's cell as it was.", "A label such as Ba1 counts that element's sites, in the structure's order.", "The formation energy is relative to bcc Ba, double hcp La, fcc Al and trigonal Se.", "Our list of phases has no other structure of this formula, so none was compared.", "The gap in r²SCAN+rVV10 is typically 20 to 30% too narrow, by our tests."], "structure": {"cell": {"a": 4.285, "b": 18.887, "c": 13.505}, "sites": [["Ba", "4a", 0, 0.117, 0], ["Ba", "4a", 0, 0.1254, 0.3498], ["La", "4a", 0, 0.1996, 0.654], ["Al", "4a", 0, 0.4462, 0.2682], ["Se", "4a", 0, 0.0327, 0.6739], ["Se", "4a", 0, 0.2972, 0.0055], ["Se", "4a", 0, 0.3218, 0.3133], ["Se", "4a", 0, 0.3515, 0.6737], ["Se", "4a", 0, 0.4953, 0.9201]], "relaxed_in": "r²SCAN+rVV10", "before_relaxation": {"source": "a calculated one from the Alexandria database", "space_group": "Cmc2_1", "cell": {"a": 4.319, "b": 19.196, "c": 13.711}, "sites": [["Ba", "4a", 0, 0.1188, 0], ["Ba", "4a", 0, 0.1238, 0.35], ["La", "4a", 0, 0.1998, 0.6539], ["Al", "4a", 0, 0.4442, 0.2677], ["Se", "4a", 0, 0.0349, 0.6734], ["Se", "4a", 0, 0.2985, 0.0072], ["Se", "4a", 0, 0.3209, 0.3116], ["Se", "4a", 0, 0.3504, 0.6738], ["Se", "4a", 0, 0.4972, 0.9183]]}}, "values": {"formation_energy_eV_per_atom": -2.03, "energy_above_hull_meV_per_atom": 26, "cohesive_energy_eV_per_atom": 4.91, "band_gap_eV": 2.03, "gap_is_direct": true, "least_direct_gap_eV": 2.03, "density_g_per_cm3": 5.08, "volume_Å3_per_atom": 30.36, "magnetic_order": "none", "dimensions_of_bonding": 3, "is_polar": true, "nearest_neighbours_Å": {"Al–Se": 2.33, "La–Se": 2.88, "Ba–Se": 3.23}, "neighbours": {"Ba1": "8 Se at 3.23 to 3.68 Å", "Ba2": "8 Se (6 at 3.23 to 3.34 and 2 at 3.74 to 3.82 Å)", "La": "6 Se at 2.88 to 3.16 Å [LaSe₆ octahedron, angles 79 to 95°]", "Al": "4 Se (1 at 2.33, 1 at 2.43 and 2 at 2.52 Å) [AlSe₄ tetrahedron, angles 104 to 116°]", "Se1": "2 Al at 2.52 Å (116° apart), 1 La at 3.16 Å and 2 Ba at 3.68 and 3.82 Å", "Se2": "2 La at 2.94 Å (94° apart) and 3 Ba (2 at 3.34 and 1 at 3.40 Å)", "Se3": "1 Al at 2.43 Å, 2 La at 3.06 Å and 3 Ba (2 at 3.51 and 1 at 3.74 Å)", "Se4": "1 La at 2.88 Å and 4 Ba at 3.23 Å", "Se5": "1 Al at 2.33 Å and 4 Ba (2 at 3.27 and 2 at 3.32 Å)"}, "shortest_distances_of_other_pairs_Å": {"La–Al": 3.81, "Ba–Al": 3.98}, "lowest_mixture_of_other_formulas": [{"formula": "Ba5Al2Se8", "space_group": "Cmce", "share_of_atoms": 0.417, "formation_energy_eV_per_atom": -2.004, "structure_is_by_analogy": true}, {"formula": "BaLa2Se4", "space_group": "I-42d", "share_of_atoms": 0.389, "formation_energy_eV_per_atom": -2.383, "structure_is_from": "the Materials Project"}, {"formula": "BaAl2Se4", "space_group": "Cccm", "share_of_atoms": 0.194, "formation_energy_eV_per_atom": -1.517, "structure_is_from": "the Materials Project"}], "energy_above_that_mixture_meV_per_atom": 26}, "notes_on_the_results": {"notes": ["Through its 8 Se, Ba1 shares faces with 3 Ba, edges with 3 Ba, 3 La and 2 Al, and corners with 4 Ba, 3 La and 2 Al. Through its 8 Se, Ba2 shares faces with 3 Ba, edges with 3 Ba, 3 La and 2 Al, and corners with 4 Ba, 3 La and 1 Al. Through its 6 Se, La shares edges with 6 Ba, 2 La and 2 Al, and corners with 6 Ba. Through its 4 Se, Al shares edges with 4 Ba and 2 La, and corners with 3 Ba and 2 Al (Al–Se–Al 116°).", "No moments survive from a start with parallel spins.", "The band gap is direct, at Γ. The conduction bands are as low at the zone-boundary point k = (0, 1, 0), to within 0.01 eV. Here k is in the reciprocal axes of the conventional cell."], "on_the_method": {"known_error": "On compounds with a large volume per atom in our tests, it missed measured formation enthalpies by 0.06 eV per atom and volumes by 1.7% on average. Its competing phases and elements may have used any of our builds. Put on one zero, their energies agreed within 0.13 meV per atom in nine of ten, but about one magnetic run in fifty ended in another state."}}, "run_times": {"relaxation_and_ground_state": ["The learned potential PET-MAD, first guess at the structure, which DFT may not use (18 atoms): 10 s on 4 vCPUs (AMD EPYC).", "r²SCAN+rVV10 single point (18 atoms, 20 k-points, spin-polarised): 43 s on 4 vCPUs (AMD EPYC).", "r²SCAN+rVV10 single point (18 atoms, 80 k-points): 18 s on 16 vCPUs (AMD EPYC).", "r²SCAN+rVV10 relaxation (18 atoms, 20 k-points, 7 steps): 19 s on 16 vCPUs (AMD EPYC).", "r²SCAN+rVV10 single point with band energies (18 atoms, 20 k-points, bands at 54 k-points): 30 s on 16 vCPUs (AMD EPYC).", "r²SCAN+rVV10 single point with band energies (18 atoms, 20 k-points, bands at 10 k-points): 23 s on 4 vCPUs (AMD EPYC).", "Together these used 23 vCPU-minutes."]}}